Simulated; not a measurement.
{"formula": "Dy2Ru2O7", "space_group": "Fd-3m", "property": "altermagnetism and spin splitting", "method": {"name": "r²SCAN", "program": "our DFT code", "known_error": "Its classing of a given order agreed with a second analysis for all 137 antiferromagnets in our tests, so it is as sure as the calculated order and structure."}, "notes": ["These values belong to the calculated collinear order, which may well not be the real one, and another order would have others.", "The class leaves out the moments of the 4f electrons that are held in the core, and so holds only while those have no order of their own.", "The remaining notes are on the crystal's structure and ground state.", "Dy is calculated as trivalent, with its 4f electrons held in the core, so their moment and levels are left out. Its PAW file is pslibrary's, regenerated with an added f projector that was set by agreement with VASP.", "r²SCAN can choose the wrong magnetic order, or give one to a crystal that really has none."], "caution": "Some of these results are doubtful; see the notes after them.", "values": {"is_altermagnet_without_4f_moments": false, "largest_spin_moment_within_a_sphere_without_4f_moments_μB": 1.17, "best_other_order_less_best_altermagnet_meV_per_magnetic_atom": null}, "structure": {"origin_choice": 2, "cell": {"a": 10.139}, "sites": [["Dy", "16c", 0, 0, 0], ["Ru", "16d", 0.5, 0.5, 0.5], ["O", "8a", 0.125, 0.125, 0.125], ["O", "48f", 0.4134, 0.125, 0.125]], "relaxed_in": "r²SCAN", "starting_structure": "a calculated one from the Materials Project"}, "ground_state": {"method": "r²SCAN", "program": "our DFT code", "energy_above_hull_meV_per_atom": 0, "magnetic_order_without_4f_moments": "antiferromagnetic", "kind_of_order_is_decided_in_this_method": false}, "notes_on_the_results": {"notes": ["In the calculated order, spins are opposed in 2/3 of the Ru–Ru pairs at 3.58 Å. The real crystal's pattern can be another.", "It isn't an altermagnet, since a translation takes one spin's atoms to the other's, which makes the two spins' bands the same at every k-point. Of the orders that were searched, the best altermagnet lies within 1 meV per Ru of it, which is too close to rank. That compares the best order of each sort on the structure and k-points of the search's rougher runs, and so leaves out what each gains by relaxing. The two oppose about the same shares of the near pairs of spins, so a list of orders by those shares may show them as one.", "The remaining notes are on the crystal's structure and ground state.", "The magnetic order is undecided, since the states that were compared may fill their orbitals differently.", "In its magnetic order, a distortion shifts atoms by up to 0.02 Å, which is averaged out in the structure that is given.", "Without a U, the gap in r²SCAN of a compound with moments on an open d shell can be several times too narrow.", "The ground state leaves out spin–orbit coupling, which is strong on Ru, and can change or remove the moments, and with them the order and any gap."]}}